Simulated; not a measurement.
{"formula": "Sc12Cu6Sn", "space_group": "Im-3", "property": "optical response and colour of a metal", "method": {"name": "r²SCAN", "program": "dft", "known_error": "In our tests on 21 metals, its reflectance near 633 nm missed the measured one by 4 percentage points in the median, but by 19 to 28 in copper, TiN and AuAl₂, and in an earlier test by 38 in VN."}, "notes": ["The spectrum is that of independent particles, without local fields or spin–orbit coupling. The free electrons' damping isn't calculated, but taken as 0.1 eV. The transitions between bands are smeared by 0.1 eV, and their lifetimes, which would smooth peaks and dips, are left out.", "A reflectance is a flat surface's at normal incidence, and the colour is that of its mirror reflection in daylight. They and ε are means over polarisations. The film is free-standing and has that mean ε, and the sunlight is AM1.5G. The sphere is far smaller than the wavelength, and a value for a range is a mean over photon energy. The dip is the lowest clear local minimum from 390 to 750 nm, and its place is only rough.", "r²SCAN puts the filled d bands of Cu too high, so any transitions from them begin too low, in a true metal by some tenths of an eV.", "The lowest plasmon is taken as the first energy at which ε₁ rises through zero with an ε₂ under 2, or under 5 if that zero is sharp. The strongest peak of energy loss can lie far higher. Over 8 eV ε₁ often grazes zero, so the plasmon can be many eV wide, and another zero could have counted. Its energy hasn't been tested against measurement."], "structure": {"cell": {"a": 9.154}, "sites": [["Sc", "24g", 0, 0.1905, 0.295], ["Cu", "12e", 0.1287, 0, 0.5], ["Sn", "2a", 0, 0, 0]], "relaxed_in": "r²SCAN", "starting_structure": "a calculated one from the Alexandria database"}, "values": {"unscreened_plasma_energy_of_free_electrons_eV": 1.8, "lowest_plasmon_eV": 13.2, "interband_onset_eV": null, "reflectance_percent": {"450 nm": 47, "550 nm": 58, "633 nm": 59, "650 nm": 59}, "permittivity_at_633_nm": {"ε1": -5.0, "ε2": 21}, "dip_in_reflectance": {"wavelength_nm": 400, "reflectance_percent": 32}, "interband_ε2": {"0.5 eV": 48, "0.75 eV": 56, "1 eV": 39, "1.25 eV": 27, "1.5 eV": 24, "2 eV": 20, "3 eV": 6.3, "5 eV": 8.3}, "plasmonic_quality_−ε1/ε2_at_633_nm": 0.24, "colour_CIELAB": {"L*": 81, "a*": -4, "b*": 10, "C*": 11}, "sunlight_absorbed_by_an_opaque_piece_percent": 43, "daylight_through_a_10_nm_film_percent": 27, "absorption_of_a_small_sphere_in_water_um2_per_um3": {"400 to 700 nm": 24, "700 to 1350 nm": 5.3}, "mean_interband_ε2_from_800_to_2500_nm": 39}, "ground_state": {"method": "r²SCAN", "program": "dft", "energy_above_hull_meV_per_atom": 44, "magnetic_order": "none"}, "notes_on_the_results": {"notes": ["The mean ε₁ first rises through zero at 0.29 eV, but with an ε₂ of 58 that is too damped to count as a plasmon. The lowest zero that is sharp, or has little loss, is the plasmon at 13.20 eV.", "Up to 8 eV, the mean ε₂ of the transitions between bands has local peaks of 55 at 0.7 eV, 9.0 at 4.1 eV and 6.7 at 6.5 eV. It is already over 1 at 0.3 eV, the lowest energy that is looked at, so no onset is given. A clear window, in which it stays under 1 just above the plasmon, is looked for only where the plasmon lies under 5 eV.", "Between 0.5 and 5 eV, a small sphere of it in water absorbs with its most prominent peak at 2.96 eV, where its cross-section for each volume is 43 μm² per μm³ and ε is −1.2 + 6.5i. By 5 eV that cross-section has risen further, to 63. The sphere's plasmon needs ε₁ near −3.5 and a small ε₂."]}, "run_times": {"this_property": ["r²SCAN single point with independent-particle optics (19 atoms, 6×6×6 k-mesh, 302 bands, k·p interpolation between the k-points): 4.7 min on 4 vCPUs (Intel Xeon)."]}}